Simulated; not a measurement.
{"film": "amorphous In–Ga–Zn oxide (In:Ga:Zn = 2:2:1)", "defect": "one F in place of an O", "method": "Plane-wave PAW DFT in our DFT code, at the one k-point (¼, ¼, ¼) and at the film's own fixed lattice. r²SCAN found the structures, with the middle of a smooth cutoff at 330 eV in the searches and then at 540 eV. HSE06, DD-PBE0 and HISS are single points at those structures, at 510 eV. DD-PBE0 has 1/ε∞ = 0.278 of exact exchange, by the film's calculated ε∞, and HISS is a double range-separated hybrid. An even number of electrons was relaxed without spin, and then tested for a lower magnetic state in r²SCAN, but not in the hybrids. \"HSE06, relaxed\" is no single point, but has each structure converged again in HSE06. At each charge DFT relaxed starting structures about the site. Where a first round of those gave a form of the wanted sort, with an even number of electrons, a learned potential proposed more. The lowest form of that sort was taken, which needn't be the lowest in the cell. Where hops were searched, it then settled, step by step, into any lower minimum that it reaches with its charge kept, either over less than 0.2 eV or, if that minimum is no hop away, by a way no higher than its lowest hop. The film wasn't annealed about it. At +1 it's the ion F⁻ at the chosen O's site, or within 2.5 Å of it. At −1, r²SCAN searched for a form that traps two further electrons on metals, of which one lies within 4.2 Å of that site or of the ion. Where there is none, or the level (+1/−1) lies over the conduction edge, it's a shallow donor as far as this search shows, and any such trap is at most metastable. Its starts had the ion at or beside its site, so that form and level are for an ion that has had no time to diffuse away. Parting into a neutral vacancy and a distant ion is often lower, and is estimated apart, where both were calculated. That adds the vacancy's formation energy to that of the added ion that is its cell's lowest in r²SCAN, with no interaction or barrier. Charge 0 wasn't searched, since all three traps of one electron that we tested gave it to the band in a larger cell. A formation energy has the Fermi level at the same method's conduction edge, counts F from ½F₂ and O from ½O₂ at rest, and has Kumagai and Oba's correction for a charge's images. A level (q/q′) is the Fermi level at which those charges' lowest forms tie. Unless they say otherwise, levels are counted from the same method's conduction edge in the perfect cell, with its atoms at rest, so a positive one is in the band. The valence edge is that cell's highest filled level, and a level under it means that the holes would rather be in the band. Two charges' forms may lie at different places, and what is calculated from both then includes the energy of that move. A site that has no such form, as one that traps nothing, has no value. Two sites that lead to one form count once. Each quantity is over the sites that have it in all the methods shown, if there are at least four, and a method that lacks over a fifth of its sites isn't shown. Any groups are by the metals about the defect's anion, or for a level or a filling about the O that was taken out.", "film's_making": "The film is modelled by 8 cubic, periodic and stoichiometric cells of 168 atoms, with no surface and no hydrogen of their own. A learned potential cooled each from a melt, at 10 K/ps from 1,900 to 700 K, at no pressure. r²SCAN relaxed the cells to zero pressure, though a cube keeps a shear stress of about 1 GPa, and aged them: it put a vacancy (neutral, and +2) or a proton at each O, or a hydride beside each metal atom, relaxed, undid that and relaxed again, and kept any form that was over 0.04 eV lower with no O–O or metal–metal bond. A wider search can still find lower ones. A sputtered or ALD film isn't made so, and its structure may differ.", "known_errors": {"levels": "At 30 sites of ten such defects in three compositions, r²SCAN's search was repeated with up to twice the starts and other random shakes. Of their 55 forms, 51 kept their energy within 0.05 eV. The other four differed by 0.3 to 0.5 eV (20 to 35% of r²SCAN's mean gap), two each way, so a search can miss a lower form. The two that fell were among the five traps beside F or Cl, so the level (+1/−1) may well be too high, there by 0.15 eV. In cells four times as large, relaxed again in r²SCAN at the lower cutoff and with no new search, 55 formation energies moved by 0.13 eV, and 39 levels by 0.12 (root mean squares; both about 9% of that gap). Those of charged added O, of two holes and of two trapped electrons moved by up to 0.5. At the same structures, 16 r²SCAN levels differed in VASP by 0.04 eV, and 47 formation energies by 0.08 (root mean squares; 3 and 6% of that gap). From each method's conduction edge, 27 two-electron levels of added O, and of N, F or Cl in an O's place, lay on average 0.60 eV higher in r²SCAN than in the RPA with G₀W₀'s edge, and 0.42 higher in HSE06 (20 and 14% of G₀W₀'s gap). DD-PBE0's and HISS's differed from the RPA's by 2 and 4% of it (root mean squares)."}, "lab_check": {"levels": "No energy or level of this defect in an amorphous film was compared with a measurement, so those and their trends with composition are unchecked. In crystals, the enthalpies of making ZnF₂ and GaF₃ from their metals' oxides and F₂, with O₂ given off, were compared with measured ones, at 298 K and with r²SCAN's harmonic modes. HSE06's were 2.5% off (0.05 eV for each F; a root mean square), within our bar of 0.2 eV, r²SCAN's and DD-PBE0's 3%, and HISS's 6%. In crystalline In₂O₃ and ZnO, r²SCAN's search found no form that traps further electrons. That agrees with measured films of In₂O₃ and (Mg,Zn)O, in which F is a shallow donor, though most of their F gives no carrier. HSE06's gap of amorphous InGaZnO₄ is 21% under measured ones, and DD-PBE0's and HISS's are 8 to 9% over."}, "density_g/cm³": 5.88, "sites": "16 in 8 cells, each an O that was chosen at random, apart from its cell's others", "of_which_are_in_a_lower_form_of_their_cell,_to_which_the_defect_led,_and_needn't_be_typical": 3, "of_which_had_their_hops_searched,_and_so_could_settle_lower": 16, "mean_gap_eV": {"r²SCAN": 1.39, "HSE06": 2.51, "DD-PBE0": 3.48, "HISS": 3.44, "HSE06, relaxed": 2.56}, "sites_with_a_form_from_r²SCAN's_search,_by_charge": {"+1": 16, "−1": 15}, "sites_with_no_trap_for_further_electrons_at_the_defect_in_r²SCAN,_which_alone_searched_them": 1, "sites_with_both_even_charges,_by_the_stablest_at_the_conduction_edge": {"r²SCAN": {"+1": 15}, "HSE06": {"+1": 15}, "DD-PBE0": {"+1": 12, "−1": 3}, "HISS": {"+1": 13, "−1": 2}, "HSE06, relaxed": {"+1": 14}}, "the formation energy at charge +1, in eV": {"sites": 16, "mean": {"r²SCAN": -1.19, "HSE06": -0.95, "DD-PBE0": -0.55, "HISS": -0.59, "HSE06, relaxed": -0.92}, "standard_deviation": {"r²SCAN": 0.25, "HSE06": 0.26, "DD-PBE0": 0.27, "HISS": 0.3, "HSE06, relaxed": 0.26}, "least": {"HSE06": -1.49, "DD-PBE0": -1.1, "HISS": -1.19, "HSE06, relaxed": -1.46}, "most": {"r²SCAN": -0.78, "HSE06": -0.55, "DD-PBE0": -0.15, "HISS": -0.19, "HSE06, relaxed": -0.52}, "note": "At 1 of the 16 sites r²SCAN found no trap for further electrons at the defect."}, "the level (+1/−1) from the conduction edge, in eV": {"sites": 14, "mean": {"r²SCAN": 0.9, "HSE06": 0.69, "DD-PBE0": 0.29, "HISS": 0.41, "HSE06, relaxed": 0.64}, "standard_deviation": {"r²SCAN": 0.25, "HSE06": 0.26, "DD-PBE0": 0.26, "HISS": 0.29, "HSE06, relaxed": 0.26}, "least": {"r²SCAN": 0.43, "HSE06": 0.25, "DD-PBE0": -0.15, "HISS": -0.12, "HSE06, relaxed": 0.2}, "most": {"HSE06": 1.05, "DD-PBE0": 0.67, "HISS": 0.85, "HSE06, relaxed": 1.0}, "HSE06's_mean_by_the_metals": {"In3": "0.61 at 3 sites", "InGa2": "0.81 at 4 sites"}, "note": "It leaves out the 1 at which r²SCAN found no trap. At 11 of the 14 the trap is shallow in r²SCAN, and a larger cell may not hold it."}, "the formation energy at charge −1, in eV": {"sites": 14, "mean": {"r²SCAN": 0.6, "HSE06": 0.43, "DD-PBE0": 0.04, "HISS": 0.24, "HSE06, relaxed": 0.37}, "standard_deviation": {"r²SCAN": 0.48, "HSE06": 0.45, "DD-PBE0": 0.45, "HISS": 0.46, "HSE06, relaxed": 0.46}, "least": {"r²SCAN": -0.19, "HSE06": -0.35, "DD-PBE0": -0.75, "HISS": -0.63, "HSE06, relaxed": -0.43}, "most": {"r²SCAN": 1.4, "HSE06": 1.25, "DD-PBE0": 0.89, "HISS": 1.16, "HSE06, relaxed": 1.2}, "note": "At 1 of the 16 sites r²SCAN found no trap for further electrons at the defect. At 11 of the 14 the trap is shallow in r²SCAN, and a larger cell may not hold it."}}